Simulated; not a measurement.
{"material": "amorphous Al₂Zn₂O₅ on 4H-SiC", "family": "amorphous insulators on GaN and silicon carbide", "design": {"channel": "4H-SiC", "host": "Al", "guest": "Zn", "share": 0.5, "nitrogen": 0}, "what": "one cell of amorphous Al₂Zn₂O₅", "formula": "Al30Zn30O75", "method": "Quenched from the melt with the learned potential PET-MAD, which also gave the vibrations, and relaxed with its cell in r²SCAN (our DFT code). The gap with vibrations is from one snapshot, so its difference from the gap at rest is noisy. A gap is at Γ. It passes over one filled level for every 20 anions, and up to as many empty ones that are spread over fewer than ten atoms. The optical permittivity is from r²SCAN in VASP.", "check_against_measurements": {"summary": "Barriers for holes were compared with 18 photoemission values from three groups, mostly of simple oxides on GaN. A change of insulator within one group's values was 0.63 eV off, against 1.03 eV for predicting no change, but among the metal oxides alone it was hardly better than predicting no change. Barriers for electrons failed the same check (1.6 eV off, no better than no change), and oxynitrides, the interface's own dipole and the other properties are unchecked.", "properties": {"barrier for holes": {"bar": "missed, with an error in a change of 0.63 eV, where 0.5 was allowed and predicting no change gives 1.03", "least_change_taken_as_resolved": "0.65 eV"}}, "failed": {"barrier for electrons": "an error in a change of 1.63 eV, against a bar of 0.50 and 1.60 for predicting no change"}}, "known_limit": "Against 12 measured cases on GaN and SiC, ten of this method's conduction edges were within about 0.8 eV, as often high as low. MgO's was about 3 eV too low, and that of an oxide of Al and Ti 1.5 eV too high. So a change in the barrier for electrons between insulators was no better than predicting none.", "caveats": ["By our own rule, a cell is partly crystallised if its cations' strongest Bragg peak is over half a perfect crystal's. Glassy ones have 0.15 to 0.4 of it, and some lie between.", "The hybrid's gaps of these glasses can miss those of real films by about 2 eV either way. Silica's is 9.9 eV against a measured 8.9 (Afanas'ev and Stesmans, 2000), and MgO's barriers on GaN are 2.3 eV for holes and 0.1 for electrons, against a measured 1.2 and 2.8 (Supardan and colleagues, 2019)."], "quench_ps": 15.0, "partly_crystallised": false, "density_g_cm3": 3.801, "optical_permittivity_zz": 3.005, "gap_ev": {"r2scan": 2.621, "hse06": 3.839, "dielectric_dependent_pbe0": 5.397, "dielectric_dependent_pbe0_with_vibrations": 5.058}, "cations": {"Al": {"anions_around": 4.267, "median_bond_angstrom": 1.782}, "Zn": {"anions_around": 3.867, "median_bond_angstrom": 1.97}}, "largest_force_left_ev_angstrom": 0.055, "structure_from_learned_potential": {"lattice_angstrom": [[12.008, 0.0, 0.0], [0.0, 12.008, 0.0], [0.0, 0.0, 12.008]], "sites_fractional": [["O", 0.5774, 0.3027, 0.114], ["Al", 0.3212, 0.7963, 0.1398], ["O", 0.0297, 0.9686, 0.3257], ["O", 0.8348, 0.7825, 0.4944], ["Al", 0.1586, 0.3883, 0.8797], ["O", 0.046, 0.0278, 0.0573], ["Al", 0.6249, 0.7533, 0.4611], ["Al", 0.6474, 0.705, 0.7112], ["Zn", 0.3265, 0.592, 0.2673], ["O", 0.3235, 0.8713, 0.79], ["Zn", 0.9139, 0.3671, 0.9644], ["O", 0.8343, 0.5423, 0.5399], ["O", 0.6978, 0.9733, 0.3183], ["O", 0.0861, 0.7761, 0.8769], ["Zn", 0.9439, 0.9811, 0.1732], ["O", 0.5996, 0.9368, 0.9102], ["Zn", 0.9661, 0.098, 0.4037], ["Zn", 0.6787, 0.4955, 0.4765], ["Zn", 0.0682, 0.3328, 0.2667], ["O", 0.9054, 0.1696, 0.7211], ["Al", 0.2451, 0.5386, 0.691], ["O", 0.4823, 0.7279, 0.443], ["Al", 0.1831, 0.6591, 0.8987], ["O", 0.5964, 0.0939, 0.5203], ["Zn", 0.8376, 0.5621, 0.7046], ["O", 0.6455, 0.1916, 0.3126], ["O", 0.5263, 0.7783, 0.7501], ["O", 0.5623, 0.5917, 0.0663], ["Al", 0.5061, 0.1861, 0.0677], ["O", 0.2272, 0.1049, 0.3986], ["O", 0.2109, 0.2741, 0.9602], ["O", 0.4257, 0.7297, 0.234], ["Al", 0.388, 0.7393, 0.7698], ["Zn", 0.1883, 0.9717, 0.3248], ["O", 0.7923, 0.3364, 0.1993], ["Zn", 0.7801, 0.1265, 0.8164], ["O", 0.3627, 0.1804, 0.093], ["Al", 0.7348, 0.845, 0.2497], ["Al", 0.567, 0.9232, 0.046], ["O", 0.9617, 0.2172, 0.3036], ["Al", 0.3657, 0.7868, 0.3689], ["Zn", 0.6784, 0.562, 0.948], ["O", 0.4758, 0.2231, 0.924], ["Al", 0.192, 0.1329, 0.5381], ["Al", 0.6807, 0.085, 0.2221], ["Zn", 0.4588, 0.4092, 0.3633], ["O", 0.3937, 0.431, 0.9889], ["O", 0.2495, 0.0376, 0.6359], ["O", 0.7751, 0.2563, 0.9099], ["O", 0.679, 0.7321, 0.3259], ["O", 0.4488, 0.2226, 0.6066], ["Al", 0.7033, 0.0069, 0.4654], ["O", 0.5783, 0.0624, 0.113], ["O", 0.3481, 0.8929, 0.4761], ["O", 0.2823, 0.8676, 0.2638], ["Zn", 0.1574, 0.6635, 0.4989], ["O", 0.2702, 0.6468, 0.1153], ["Al", 0.8846, 0.2227, 0.1818], ["Zn", 0.5366, 0.3644, 0.6255], ["Al", 0.3303, 0.8935, 0.9413], ["Zn", 0.3998, 0.5896, 0.014], ["Al", 0.0601, 0.7405, 0.7309], ["O", 0.0158, 0.6828, 0.4168], ["Zn", 0.5759, 0.7001, 0.19], ["O", 0.7237, 0.8305, 0.713], ["O", 0.8283, 0.4047, 0.747], ["O", 0.815, 0.0959, 0.1634], ["O", 0.1949, 0.5138, 0.5577], ["O", 0.6493, 0.839, 0.132], ["O", 0.6279, 0.8886, 0.5136], ["O", 0.3595, 0.6324, 0.6723], ["O", 0.6779, 0.0517, 0.7292], ["Al", 0.5697, 0.1379, 0.6639], ["Zn", 0.1479, 0.5464, 0.1094], ["O", 0.6373, 0.6531, 0.5726], ["O", 0.3132, 0.1826, 0.7819], ["Zn", 0.457, 0.6123, 0.5473], ["O", 0.6164, 0.4145, 0.8921], ["Al", 0.8529, 0.8207, 0.6422], ["O", 0.6092, 0.4474, 0.3019], ["O", 0.0031, 0.3572, 0.6067], ["O", 0.4303, 0.8618, 0.0466], ["O", 0.8574, 0.5675, 0.3189], ["O", 0.0599, 0.4115, 0.4085], ["O", 0.8373, 0.0485, 0.5043], ["O", 0.2293, 0.4048, 0.7518], ["O", 0.1866, 0.2698, 0.1865], ["O", 0.1472, 0.6211, 0.7599], ["O", 0.9235, 0.7019, 0.7002], ["Zn", 0.1063, 0.1831, 0.0607], ["O", 0.8765, 0.8434, 0.2263], ["Zn", 0.2317, 0.891, 0.5836], ["O", 0.272, 0.6717, 0.3909], ["Al", 0.7105, 0.3431, 0.8056], ["Al", 0.8696, 0.6464, 0.4439], ["Zn", 0.479, 0.9443, 0.5458], ["O", 0.332, 0.6792, 0.8938], ["O", 0.2253, 0.2757, 0.5703], ["O", 0.4797, 0.0105, 0.702], ["Al", 0.4772, 0.3679, 0.8859], ["O", 0.7532, 0.3526, 0.445], ["O", 0.7069, 0.6078, 0.7981], ["O", 0.8065, 0.4796, 0.0239], ["O", 0.6402, 0.2675, 0.7041], ["O", 0.2265, 0.8436, 0.0309], ["Zn", 0.2885, 0.1964, 0.2829], ["Al", 0.3372, 0.0339, 0.7562], ["Al", 0.6095, 0.9234, 0.769], ["O", 0.5133, 0.4666, 0.5079], ["Zn", 0.086, 0.9008, 0.9788], ["O", 0.1314, 0.7805, 0.6087], ["Al", 0.1285, 0.3854, 0.5383], ["Al", 0.3277, 0.1799, 0.9344], ["Al", 0.3307, 0.2911, 0.6873], ["O", 0.0322, 0.4824, 0.1845], ["O", 0.4331, 0.3888, 0.748], ["O", 0.0483, 0.1093, 0.5452], ["Zn", 0.5331, 0.4536, 0.1534], ["Al", 0.9441, 0.3123, 0.7296], ["Zn", 0.5069, 0.1845, 0.4347], ["O", 0.3186, 0.0342, 0.912], ["Al", 0.6965, 0.328, 0.3124], ["O", 0.0214, 0.3507, 0.8478], ["Zn", 0.3127, 0.3439, 0.1066], ["Zn", 0.7117, 0.337, 0.0413], ["Zn", 0.0268, 0.5524, 0.3262], ["O", 0.9703, 0.2676, 0.075], ["Al", 0.9319, 0.0618, 0.6217], ["Zn", 0.8995, 0.3919, 0.4846], ["O", 0.1548, 0.5215, 0.9524], ["Zn", 0.9589, 0.8324, 0.3682], ["Zn", 0.8517, 0.4986, 0.1779], ["O", 0.4125, 0.2609, 0.3481], ["O", 0.9412, 0.9289, 0.6768], ["O", 0.3792, 0.4529, 0.2228]]}, "structure_after_r2scan": {"lattice_angstrom": [[12.144, 0.02, -0.138], [0.02, 12.06, -0.172], [-0.138, -0.172, 11.849]], "sites_fractional": [["O", 0.5847, 0.3023, 0.1128], ["Al", 0.3177, 0.8053, 0.1322], ["O", 0.0295, 0.9636, 0.33], ["O", 0.8437, 0.7859, 0.5023], ["Al", 0.1606, 0.3831, 0.8797], ["O", 0.0395, 0.0256, 0.0646], ["Al", 0.6117, 0.7493, 0.4543], ["Al", 0.6492, 0.7066, 0.7073], ["Zn", 0.3089, 0.5946, 0.2442], ["O", 0.3258, 0.8715, 0.7864], ["Zn", 0.9178, 0.3622, 0.9689], ["O", 0.8387, 0.5467, 0.5465], ["O", 0.6928, 0.9737, 0.3188], ["O", 0.0926, 0.7672, 0.8955], ["Zn", 0.9393, 0.9765, 0.1775], ["O", 0.6034, 0.9382, 0.9076], ["Zn", 0.9636, 0.0962, 0.4041], ["Zn", 0.6798, 0.501, 0.479], ["Zn", 0.0652, 0.3309, 0.2654], ["O", 0.9025, 0.1751, 0.718], ["Al", 0.251, 0.536, 0.6987], ["O", 0.4735, 0.7139, 0.4307], ["Al", 0.1971, 0.6562, 0.9272], ["O", 0.5918, 0.0898, 0.515], ["Zn", 0.8414, 0.5649, 0.7122], ["O", 0.6438, 0.1959, 0.3117], ["O", 0.5283, 0.7806, 0.743], ["O", 0.573, 0.5906, 0.0628], ["Al", 0.511, 0.1876, 0.0642], ["O", 0.2262, 0.1, 0.4017], ["O", 0.2124, 0.272, 0.9625], ["O", 0.4125, 0.7178, 0.215], ["Al", 0.3923, 0.7412, 0.7696], ["Zn", 0.1854, 0.9661, 0.325], ["O", 0.7937, 0.3352, 0.1994], ["Zn", 0.782, 0.126, 0.8096], ["O", 0.3698, 0.1878, 0.0876], ["Al", 0.7309, 0.8446, 0.25], ["Al", 0.5681, 0.924, 0.0431], ["O", 0.9618, 0.2154, 0.307], ["Al", 0.3544, 0.7788, 0.3679], ["Zn", 0.6873, 0.561, 0.9458], ["O", 0.4819, 0.224, 0.9183], ["Al", 0.1877, 0.13, 0.541], ["Al", 0.68, 0.085, 0.2239], ["Zn", 0.4588, 0.414, 0.3563], ["O", 0.4083, 0.4327, 0.9896], ["O", 0.2479, 0.0359, 0.6366], ["O", 0.7784, 0.2567, 0.9072], ["O", 0.6715, 0.7343, 0.3222], ["O", 0.4469, 0.221, 0.6041], ["Al", 0.6998, 0.0006, 0.4692], ["O", 0.5786, 0.0632, 0.1117], ["O", 0.3413, 0.8761, 0.4869], ["O", 0.2892, 0.8706, 0.2651], ["Zn", 0.1594, 0.6615, 0.5022], ["O", 0.2309, 0.6711, 0.0903], ["Al", 0.8832, 0.2193, 0.1834], ["Zn", 0.5346, 0.3613, 0.6208], ["Al", 0.3351, 0.9045, 0.9384], ["Zn", 0.4271, 0.5903, 0.9908], ["Al", 0.0697, 0.7282, 0.7481], ["O", 0.0162, 0.6841, 0.4219], ["Zn", 0.5684, 0.7038, 0.186], ["O", 0.7269, 0.8295, 0.7138], ["O", 0.8292, 0.4068, 0.7474], ["O", 0.8125, 0.0935, 0.1672], ["O", 0.1958, 0.5133, 0.5628], ["O", 0.647, 0.838, 0.1288], ["O", 0.6195, 0.8841, 0.5106], ["O", 0.3635, 0.6287, 0.6746], ["O", 0.6769, 0.0501, 0.7231], ["Al", 0.5675, 0.1371, 0.6596], ["Zn", 0.1308, 0.5477, 0.1088], ["O", 0.6358, 0.6531, 0.565], ["O", 0.3138, 0.188, 0.779], ["Zn", 0.4552, 0.6081, 0.5467], ["O", 0.6215, 0.4142, 0.888], ["Al", 0.86, 0.8218, 0.6533], ["O", 0.6047, 0.4504, 0.2943], ["O", 0.0033, 0.3595, 0.607], ["O", 0.4338, 0.8647, 0.0431], ["O", 0.8547, 0.5709, 0.324], ["O", 0.0575, 0.4133, 0.4093], ["O", 0.8349, 0.0448, 0.5032], ["O", 0.2312, 0.4012, 0.7527], ["O", 0.186, 0.2653, 0.1909], ["O", 0.1615, 0.6174, 0.7779], ["O", 0.9299, 0.704, 0.7142], ["Zn", 0.1061, 0.1772, 0.0647], ["O", 0.8711, 0.8425, 0.2317], ["Zn", 0.2293, 0.884, 0.6003], ["O", 0.2566, 0.669, 0.3767], ["Al", 0.7147, 0.342, 0.8016], ["Al", 0.8741, 0.6485, 0.4522], ["Zn", 0.4722, 0.9425, 0.5432], ["O", 0.3441, 0.6851, 0.8985], ["O", 0.2223, 0.2742, 0.5677], ["O", 0.48, 0.0127, 0.699], ["Al", 0.4844, 0.3663, 0.8816], ["O", 0.7522, 0.3612, 0.4407], ["O", 0.7066, 0.61, 0.7954], ["O", 0.8104, 0.4774, 0.024], ["O", 0.6403, 0.2658, 0.6994], ["O", 0.2335, 0.877, 0.0327], ["Zn", 0.2818, 0.2011, 0.2987], ["Al", 0.3423, 0.0404, 0.7527], ["Al", 0.6122, 0.9238, 0.765], ["O", 0.5158, 0.4651, 0.5063], ["Zn", 0.084, 0.8983, 0.9869], ["O", 0.1321, 0.7721, 0.6233], ["Al", 0.1271, 0.3862, 0.5405], ["Al", 0.3328, 0.1859, 0.9324], ["Al", 0.331, 0.2923, 0.6835], ["O", 0.0249, 0.4794, 0.1863], ["O", 0.4336, 0.3918, 0.7446], ["O", 0.046, 0.1064, 0.5485], ["Zn", 0.5257, 0.4518, 0.1431], ["Al", 0.9439, 0.3154, 0.7282], ["Zn", 0.5141, 0.1866, 0.4247], ["O", 0.3335, 0.0416, 0.9061], ["Al", 0.6924, 0.3327, 0.306], ["O", 0.0225, 0.3495, 0.85], ["Zn", 0.3085, 0.3413, 0.1092], ["Zn", 0.7138, 0.3384, 0.0385], ["Zn", 0.0252, 0.5533, 0.3298], ["O", 0.9705, 0.2615, 0.079], ["Al", 0.9301, 0.0627, 0.6225], ["Zn", 0.8988, 0.3966, 0.4831], ["O", 0.1658, 0.5104, 0.9587], ["Zn", 0.9546, 0.8339, 0.3771], ["Zn", 0.8485, 0.4986, 0.1821], ["O", 0.4129, 0.2648, 0.3467], ["O", 0.9364, 0.9379, 0.6887], ["O", 0.3715, 0.4557, 0.217]]}, "run_times": ["r²SCAN and HSE06 on the channel's crystal in our DFT code (8 atoms): 8 s on 16 vCPUs (Intel Xeon).", "melt, quench and vibrations of the glass with PET-MAD, 6 runs (135 atoms): 1,698 to 4,208 s each on 4 vCPUs (AMD EPYC, Intel Xeon).", "r²SCAN relaxation of the glass in our DFT code, 6 runs (135 atoms): 118 to 865 s each on 16 vCPUs (AMD EPYC, Intel Xeon).", "levels of the glass in our DFT code, once with HSE06 and twice with dielectric-dependent PBE0, 6 runs (135 atoms): 339 to 530 s each on 16 vCPUs (AMD EPYC).", "melt and quench of the insulator on the channel with PET-MAD, 10 runs (306 atoms): 753 to 2,577 s each on 16 vCPUs (AMD EPYC, Intel Xeon).", "r²SCAN relaxation of the stack in our DFT code, 10 runs (402 atoms): 156 to 491 s each on 16 vCPUs (AMD EPYC, Intel Xeon)."]}